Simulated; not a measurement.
{"material": "amorphous Ge₂₄Ag₉Te₆₇", "family": "selector and phase-change alloys", "design": {"base": "Te", "second": "Ge", "second_percent": 24, "third": "Ag", "third_percent": 9, "fourth": null, "fourth_percent": 0}, "nominal_atomic_percent": {"Ag": 9.0, "Ge": 24.0, "Te": 67.0}, "method": "One cell of this glass, which learned potentials quenched from the melt and DFT then relaxed. One cell's values scatter about the glass's. The melts were cooled under a load, which was chosen to bring six trial glasses near their measured densities. So fast a quench leaves more disorder than a real glass has, and the composition may really crystallise or unmix. VASP then calculated the cells in r²SCAN+rVV10 at one k-point, without spin. A cell counts as relaxed if no force is over 0.15 eV/Å. A learned potential proposes how the ions follow a strain or a field, and directions in which it slides are pinned. That can leave one cell's modulus a fifth too high. The moduli are Voigt's averages, an upper bound. Neighbours are counted within 0.4 Å of the sum of their covalent radii but not across four-membered rings, and their means are over the atoms. The mean bond length averages each kind of bond's median. The formation energy is from the elements' crystals and molecules, whose runs had their own cutoff and k-meshes, with no correction. The electrons' responses are plain r²SCAN's. The spectrum is of independent electrons on a finer mesh, with the empty bands raised by HSE06's shift. Tauc's line is fitted where α is 100,000 to 400,000 per cm. The index is at 1550 nm, from that spectrum alone. The index leaves out the defects' absorption, below the Tauc gap or under 0.25 eV in r²SCAN. A nearly gapless cell's index can be a fifth from the others'.", "check_against_measurements": {"summary": "Against measurements on chalcogenide films and glasses, this method's mean error, and its root-mean-square error in a change, were: density 3% low and 4% (32 cases, and 1 with no value); Young's modulus 14% low and 20% (32 cases); index 7% high and 11% (18 cases); dielectric constant κ 4% high and 24% (8 cases, and 2 with no value); Tauc gap 22% low and 29% (27 cases). Over amorphous materials of all sorts, they were 1% high and 2% for 50 bond lengths, and 1% high and 13% for 53 coordination numbers. Between like materials the Tauc gap did no better than predicting no change. There were too few cases to judge dielectric constant κ. No formation energy or thermal conductivity was compared.", "properties": {"density": {"bar": "met", "least_change_taken_as_resolved": "10%"}, "Young's modulus": {"bar": "missed, with an error in a change of 20%, against a bar of 13% and 44% for predicting no change", "least_change_taken_as_resolved": "22%"}, "refractive index": {"bar": "missed, with an error in a change of 11%, against a bar of 3.5% and 22% for predicting no change", "least_change_taken_as_resolved": "13%"}, "mean bond length": {"bar": "missed, with an error in a change of 2.7% among films, against a bar of 2% and 22% for predicting no change", "least_change_taken_as_resolved": "4%"}, "mean coordination number": {"bar": "missed, with an error in a change of 13% (15% among films), against a bar of 10% and 69% for predicting no change", "least_change_taken_as_resolved": "17%"}}, "failed": {"Tauc gap, between like materials": "an error in a change of 29%, against a bar of 9% and 24% for predicting no change"}}, "atoms_in_the_cell": {"Ag": 10, "Ge": 24, "Te": 68}, "density_g_per_cm3": 5.883, "youngs_modulus_gpa": 24.602, "mean_coordination": 3.176, "mean_bond_length_angstrom": 2.79, "formation_energy_ev_per_atom": 0.062, "bulk_modulus_gpa": 21.627, "shear_modulus_gpa": 9.387, "failures": [], "structure_from_the_learned_potential": {"cubic_cell_side_angstrom": 14.55, "positions_angstrom": {"Ag": [[13.144, 13.315, 7.238], [13.941, 1.96, 1.593], [6.468, 3.03, 2.506], [3.664, 1.004, 10.932], [0.655, 3.689, 5.428], [8.198, 10.488, 14.303], [8.488, 9.345, 10.889], [1.273, 9.589, 7.53], [3.291, 2.936, 14.405], [13.855, 12.147, 3.259]], "Ge": [[4.801, 12.723, 14.1], [8.363, 5.677, 10.086], [10.095, 6.51, 6.446], [14.177, 6.303, 10.164], [11.233, 5.901, 14.458], [9.653, 0.883, 6.618], [11.321, 13.221, 1.305], [10.806, 12.176, 9.624], [2.531, 12.939, 5.949], [14.512, 0.197, 10.987], [8.739, 4.993, 14.346], [2.816, 4.503, 1.831], [7.3, 9.977, 2.232], [12.093, 9.351, 0.722], [12.689, 2.99, 12.537], [8.651, 1.266, 2.224], [7.415, 11.659, 8.472], [0.182, 7.022, 1.683], [11.961, 7.42, 10.98], [1.445, 4.868, 11.161], [5.173, 7.24, 4.721], [3.76, 8.204, 2.789], [6.211, 1.823, 13.479], [3.959, 9.832, 7.76]], "Te": [[1.801, 0.431, 12.917], [4.379, 11.172, 5.539], [14.269, 1.274, 6.446], [5.478, 10.079, 13.637], [0.137, 0.262, 3.682], [4.641, 10.574, 2.055], [14.02, 2.297, 9.433], [7.677, 1.734, 4.711], [11.168, 0.587, 3.116], [12.21, 0.07, 12.324], [12.996, 7.585, 6.304], [7.593, 7.233, 2.92], [7.695, 6.746, 12.582], [8.518, 3.229, 8.319], [8.562, 12.076, 10.904], [3.024, 6.902, 0.641], [6.372, 8.656, 7.415], [11.289, 4.077, 8.098], [7.517, 5.265, 6.379], [7.354, 14.338, 7.948], [0.309, 11.593, 5.844], [5.678, 9.314, 10.882], [10.279, 11.003, 7.375], [2.707, 14.045, 8.368], [9.869, 8.493, 13.315], [10.974, 4.85, 11.276], [7.704, 13.288, 2.196], [5.879, 14.233, 11.984], [0.777, 9.466, 13.043], [6.234, 13.847, 4.885], [2.508, 7.364, 6.131], [0.141, 10.124, 1.187], [1.352, 8.538, 3.859], [3.192, 4.174, 6.41], [9.779, 8.697, 4.75], [13.604, 13.88, 0.146], [11.319, 11.035, 2.715], [13.882, 7.02, 13.286], [9.237, 13.134, 14.262], [12.638, 11.119, 11.131], [9.616, 4.56, 4.142], [8.647, 0.926, 10.307], [0.807, 3.637, 13.372], [0.345, 4.414, 2.803], [9.74, 7.728, 9.002], [2.513, 12.221, 12.788], [10.787, 13.192, 5.472], [5.324, 3.005, 9.611], [5.838, 6.142, 8.642], [1.386, 8.293, 10.093], [4.96, 1.152, 1.122], [11.28, 0.18, 9.058], [7.675, 10.529, 4.873], [11.899, 7.149, 2.277], [13.156, 9.355, 8.699], [8.761, 2.447, 13.577], [2.272, 3.033, 9.462], [0.392, 12.619, 9.49], [4.801, 11.696, 9.668], [5.144, 4.05, 12.527], [11.597, 3.01, 5.426], [3.374, 6.571, 11.409], [2.96, 0.08, 4.025], [14.087, 5.366, 7.552], [11.749, 3.247, 0.489], [6.406, 5.388, 1.073], [4.529, 4.639, 3.953], [4.803, 1.962, 6.969]]}}, "structure_relaxed_by_dft": {"cubic_cell_side_angstrom": 14.806, "positions_angstrom": {"Ag": [[13.419, 13.122, 7.518], [13.677, 2.412, 2.491], [6.54, 2.893, 2.345], [3.467, 1.511, 11.476], [0.534, 3.462, 5.701], [8.046, 10.54, 14.522], [8.714, 9.718, 11.025], [1.807, 9.32, 7.436], [2.926, 2.854, 14.118], [13.588, 12.278, 4.121]], "Ge": [[5.948, 13.659, 13.958], [8.588, 5.703, 10.363], [10.348, 6.629, 6.768], [14.499, 6.488, 10.101], [11.522, 5.936, 14.703], [9.874, 1.079, 6.624], [11.34, 13.176, 1.273], [11.026, 12.674, 9.845], [2.38, 13.258, 6.184], [0.039, 0.114, 11.478], [8.958, 5.153, 14.633], [2.699, 4.114, 1.721], [7.532, 9.814, 2.338], [12.297, 9.514, 0.718], [13.039, 3.027, 12.736], [8.507, 1.0, 2.13], [7.656, 11.934, 8.575], [0.125, 6.97, 1.733], [12.313, 7.479, 10.938], [1.493, 5.177, 11.204], [4.976, 6.872, 4.83], [3.728, 7.916, 2.797], [6.393, 2.355, 13.405], [4.233, 10.22, 7.666]], "Te": [[1.898, 0.208, 13.303], [4.428, 11.809, 5.543], [14.319, 1.04, 6.678], [5.344, 9.913, 13.875], [14.547, 0.164, 3.901], [4.853, 10.184, 2.04], [14.335, 2.154, 9.834], [7.909, 1.9, 4.685], [11.14, 0.499, 2.841], [12.529, 0.105, 12.793], [13.159, 7.901, 6.586], [8.06, 7.211, 3.063], [7.812, 6.862, 12.867], [8.873, 3.335, 8.414], [8.706, 12.452, 11.045], [3.097, 6.569, 0.644], [6.417, 8.91, 6.833], [11.648, 4.241, 8.297], [7.829, 5.348, 6.457], [7.565, 14.652, 7.952], [0.462, 11.501, 6.149], [5.912, 9.425, 10.91], [10.894, 11.53, 7.518], [2.666, 14.224, 8.631], [9.839, 8.729, 13.454], [11.41, 4.936, 11.544], [7.658, 13.295, 2.56], [5.989, 0.418, 11.649], [0.821, 9.766, 13.352], [6.348, 14.356, 5.169], [2.358, 7.099, 5.846], [0.079, 10.44, 1.181], [1.237, 8.629, 3.682], [3.196, 3.93, 6.409], [10.087, 8.777, 5.002], [13.66, 13.21, 0.031], [11.444, 11.132, 2.874], [13.807, 7.616, 13.373], [9.028, 13.155, 14.751], [12.791, 11.571, 11.47], [9.967, 4.673, 4.34], [8.974, 1.008, 10.41], [0.548, 4.32, 13.492], [0.435, 4.592, 3.112], [9.886, 7.855, 9.32], [3.669, 12.246, 13.51], [10.903, 13.654, 5.369], [5.401, 3.609, 9.766], [6.209, 6.237, 8.826], [1.167, 8.718, 10.107], [5.152, 1.138, 0.59], [11.428, 0.419, 9.148], [7.937, 10.62, 5.022], [12.183, 7.3, 2.291], [13.156, 9.677, 9.33], [8.956, 2.654, 13.723], [2.194, 3.126, 9.667], [0.385, 12.843, 9.856], [5.079, 11.849, 9.731], [5.057, 4.503, 12.906], [11.89, 3.033, 5.563], [3.376, 6.938, 11.189], [2.517, 0.075, 4.109], [14.378, 5.587, 7.577], [12.04, 3.33, 0.453], [6.711, 5.425, 1.273], [4.45, 4.233, 3.881], [5.106, 2.064, 7.372]]}}, "run_times": ["melt and quench on the learned potential PET-MAD-S 1.6 (with VASP's single points, to correct its pressure), 6 runs (98 to 102 atoms): 3,048 to 5,562 s each on 4 vCPUs (AMD EPYC, Intel Xeon).", "r²SCAN+rVV10 relaxation in VASP, 6 runs (98 to 102 atoms): 653 to 1,487 s each on 16 vCPUs (AMD EPYC, Intel Xeon).", "r²SCAN response to a field in VASP, with no result, 3 runs: 70 to 15,444 s each on 16 vCPUs (AMD EPYC, Intel Xeon).", "r²SCAN+rVV10 elastic constants in VASP, 6 runs (98 to 102 atoms): 909 to 2,707 s each on 16 vCPUs (AMD EPYC, Intel Xeon).", "HSE06 levels in VASP, 4 runs (98 to 102 atoms): 247 to 303 s each on 16 vCPUs (AMD EPYC, Intel Xeon).", "r²SCAN optical spectrum in VASP, 4 runs (98 to 102 atoms): 394 to 704 s each on 16 vCPUs (AMD EPYC, Intel Xeon).", "r²SCAN response to a field in VASP (102 atoms): 15,503 s on 16 vCPUs (AMD EPYC).", "r²SCAN+rVV10 force constants in VASP (102 atoms): 716 s on 16 vCPUs (AMD EPYC)."]}